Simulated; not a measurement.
{"formula": "C14H16N2NiO6", "space_group": "P2_1/c", "property": "effective masses", "method": {"name": "r²SCAN+rVV10 without spin–orbit coupling or phonons, as the bare bands' conductivity masses, averaged over each edge's carriers at 300 K", "program": "The DFT code and BoltzTraP2 26.3.1"}, "notes": ["A carrier's mass is the harmonic mean over directions.", "The distance to the next band is the least at one k-point, among the states within 0.1 eV of the edge.", "A density-of-states mass is that of one band with both spins which would hold as many carriers.", "The moments are held in their order, which a real crystal may have lost at 300 K. Another order, even of nearly the same energy, can halve or double a heavy mass.", "Values are capped at 50 mₑ. A heavier mass is only rough, and the interpolation's noise can make it far too light.", "Coordinates of k are in the reciprocal axes of the conventional cell.", "The remaining notes are on the crystal's structure and ground state.", "Without a U, the gap in r²SCAN+rVV10 of a compound with moments on an open d shell can be several times too narrow.", "r²SCAN+rVV10 can choose the wrong magnetic order, or give one to a crystal that really has none."], "caution": "Some of these results are doubtful; see the notes after them.", "structure": {"cell": {"a": 8.159, "b": 6.999, "c": 12.786, "beta": 115.64}, "sites": [["N", "4e", 0.2784, -0.0028, 0.0755], ["H", "4e", 0.0441, 0.1133, 0.2111], ["H", "4e", 0.0536, 0.7072, 0.8656], ["H", "4e", 0.1986, 0.04, 0.792], ["H", "4e", 0.2281, 0.1179, 0.6028], ["H", "4e", 0.2734, 0.7115, 0.1079], ["H", "4e", 0.3854, 0.0518, 0.5473], ["H", "4e", 0.3536, 0.7291, 0.8645], ["H", "4e", 0.3889, 0.1707, 0.3076], ["Ni", "2a", 0, 0, 0], ["C", "4e", 0.1285, 0.1561, 0.422], ["C", "4e", 0.2859, 0.1589, 0.5429], ["C", "4e", 0.3456, 0.0307, 0.8299], ["C", "4e", 0.3623, 0.6701, 0.6143], ["C", "4e", 0.3792, 0.1527, 0.0825], ["C", "4e", 0.4317, 0.6427, 0.3702], ["C", "4e", 0.451, 0.1911, 0.8381], ["O", "4e", 0.0041, 0.2213, 0.8967], ["O", "4e", 0.0155, 0.1775, 0.1365], ["O", "4e", 0.1293, 0.0274, 0.3531]], "relaxed_in": "r²SCAN+rVV10", "starting_structure": "a measured one from the Crystallography Open Database"}, "values": {"electron_mass_mₑ": 3.4, "electron_masses_by_direction_mₑ": {"along b": 2.2, "at 11° from the normal to the bc plane": 3.3, "at 11° from c": 7.0}, "electron_density_of_states_mass_mₑ": 3.0, "effective_density_of_conduction_states_at_300_K_per_cm3": 1.3e+20, "conduction_bottom_at": "zone-boundary point k = (0.5, 0, 0)", "distance_to_the_next_conduction_band_of_its_spin_eV": 0.0, "distance_to_the_conduction_bottom_of_the_other_spin_eV": 0.01, "hole_mass_mₑ": 17, "hole_masses_by_direction_mₑ": {"at 2° from a": 9.4, "along b": 16, "at 2° from the normal to the ab plane": "over 50"}, "hole_density_of_states_mass_mₑ": 9.4, "effective_density_of_valence_states_at_300_K_per_cm3": 7.3e+20, "valence_top_at": "Γ", "distance_to_the_next_valence_band_of_its_spin_eV": 0.0, "distance_to_the_valence_top_of_the_other_spin_eV": 0.5}, "ground_state": {"method": "r²SCAN+rVV10", "program": "dft", "energy_above_hull_meV_per_atom": 137, "magnetic_order": "ferromagnetic", "kind_of_order_is_decided_in_this_method": false}, "notes_on_the_results": {"notes": ["Holes, whose edge lies at Γ: 9.44 mₑ at 2° from a, 16.4 along b and 110 at 2° from the normal to the ab plane, with a harmonic mean of 17.0. Their density-of-states mass, that of one band with both spins which would hold as many carriers as all their valleys do, is 9.44 mₑ. At the edge's own wavevector, the next band of its spin lies 0.02 eV lower. Among the states within 0.1 eV of the edge, that vertical distance falls to zero. The other spin's edge lies about 0.50 eV lower.", "The remaining notes are on the crystal's structure and ground state.", "Its volume ends 6% smaller than in the measured structure from which it began. The calculation leaves out thermal and zero-point expansion.", "The magnetic order is undecided, since the lowest states are too close to rank with confidence."], "on_the_method": {"known_error": "We have no test on magnets or on crystals of molecules or on bands as narrow as its electrons' and holes', whose masses depend strongly on the functional, and whose real carriers often hop as small polarons."}}, "run_times": {"this_property": ["r²SCAN+rVV10 single point with band energies, 6 runs (78 atoms, 60 k-points, spin-polarised): from 38 s (bands at 1 k-point) to 6.4 min (bands at 320 k-points) on 16 vCPUs, summing to 15 min.", "BoltzTraP2, band interpolation and Boltzmann transport (78 atoms, 12 bands, 248 irreducible k-points): 5 s on 4 vCPUs (Intel Xeon).", "Together these used 4.0 vCPU-hours."]}}